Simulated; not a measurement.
{"formula": "MoP4O12", "space_group": "C2/c", "property": "band gap", "method": {"name": "HSE06, without phonons or spin–orbit coupling", "program": "dft", "known_error": "In our one test on a magnet of a 4d or 5d metal HSE06's gap was about 2 eV wider than the measured one, and in 44 magnetic insulators of 3d metals it missed by 0.7 eV on average."}, "notes": ["An atomic sphere holds only a third to three quarters of a 4d or 5d ion's spin.", "Coordinates of k are in the reciprocal axes of the conventional cell.", "The remaining notes are on the crystal's structure and ground state.", "The gap in r²SCAN+U may be too narrow, but a U on Mo or W can also open a gap in a crystal that is really a metal.", "r²SCAN+U can choose the wrong magnetic order, or give one to a crystal that really has none."], "caution": "Some of these results are doubtful; see the notes after them.", "structure": {"cell": {"a": 11.911, "b": 8.335, "c": 9.956, "beta": 117.98}, "sites": [["Mo", "4c", 0.25, 0.25, 0], ["P", "8f", -0.0128, 0.2381, 0.0252], ["P", "8f", 0.1805, 0.0024, 0.6993], ["O", "8f", 0.0369, 0.3804, 0.4099], ["O", "8f", 0.0533, 0.0947, 0.1499], ["O", "8f", 0.0658, 0.2451, 0.9391], ["O", "8f", 0.1435, 0.1503, 0.5875], ["O", "8f", 0.2229, 0.0611, 0.8586], ["O", "8f", 0.2248, 0.4025, 0.8224]], "relaxed_in": "r²SCAN+U (U = 2.7 eV on Mo)", "starting_structure": "a calculated one from the Materials Project"}, "values": {"band_gap_eV": 2.22, "gap_type": "indirect, but nearly direct", "valence_top_at": "Γ", "conduction_bottom_at": "zone-boundary point k = (0.5, 0.5, −0.5)", "least_direct_gap_eV": 2.23, "least_direct_gap_at": "zone-boundary point k = (0.5, 0.5, −0.5)", "sizes_of_the_largest_moments_within_atomic_spheres_μB": {"Mo": 1.12}}, "ground_state": {"method": "r²SCAN+U", "program": "dft", "energy_above_hull_meV_per_atom": 33, "band_gap_eV": 1.89, "magnetic_order": "antiferromagnetic"}, "notes_on_the_results": {"notes": ["HSE06 can hold up moments and open a false gap in a compound of a 4d or 5d metal that is really a metal, as many ruthenates and molybdates are.", "The remaining notes are on the crystal's structure and ground state.", "Another structure of this formula, one from the Materials Project in space group C2/c too but with its atoms arranged differently, lies 23 meV per atom below the crystal."]}, "run_times": {"this_property": ["HSE06 single point with band energies, 2 runs (34 atoms, 18 k-points, spin-polarised): 55 s (bands at 5 k-points) and 83 s (bands at 7 k-points) on 16 vCPUs (AMD EPYC).", "PBEsol+U single point, 2 runs (34 atoms, 9 k-points, spin-polarised): 14 to 16 s each on 4 vCPUs (Intel Xeon).", "PBEsol+U search for the lowest filling of the orbitals (34 atoms, 9 k-points, spin-polarised, light settings): 2.6 min on 4 vCPUs (Intel Xeon).", "Together these used 49 vCPU-minutes."]}}